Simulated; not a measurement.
{"formula": "Cs4AuH2Cl", "space_group": "P2/m", "property": "effective masses", "method": {"name": "r²SCAN+rVV10 without spin–orbit coupling or phonons, as the bare bands' conductivity masses, averaged over each edge's carriers at 300 K", "program": "The DFT code and BoltzTraP2 26.3.1", "known_error": "In our tests against HSE06 with spin–orbit coupling, r²SCAN's mean masses were 8% off for the electrons of 12 semiconductors and 13% off for the holes of nine, which were mostly too light."}, "notes": ["A carrier's mass is the harmonic mean over directions.", "The distance to the next band is the least at one k-point, among the states within 0.1 eV of the edge.", "Spin–orbit coupling on its heavy atoms can change the masses markedly.", "Coordinates of k are in the reciprocal axes of the conventional cell.", "The remaining notes are on the crystal's structure and ground state.", "In our tests on compounds of Rh, Ir, Pd, Pt or Au with oxygen or a halogen, the gap in r²SCAN+rVV10 was typically 30 to 50% narrower than HSE06's, which may itself be too wide."], "values": {"electron_mass_mₑ": 0.53, "electron_masses_by_direction_mₑ": {"along b": 0.3, "at 12° from [101]": 0.57, "at 12° from [10−1]": 2.0}, "electron_density_of_states_mass_mₑ": 0.69, "effective_density_of_conduction_states_at_300_K_per_cm3": 1.4e+19, "conduction_bottom_at": "zone-boundary point k = (0.5, 0.5, −0.5)", "distance_to_the_next_conduction_band_eV": 0.53, "hole_mass_mₑ": 0.74, "hole_masses_by_direction_mₑ": {"along b": 0.63, "at 14° from c": 0.76, "at 14° from the normal to the bc plane": 0.86}, "hole_density_of_states_mass_mₑ": 0.81, "effective_density_of_valence_states_at_300_K_per_cm3": 1.8e+19, "valence_top_at": "zone-boundary point k = (0.5, 0.5, −0.5)", "distance_to_the_next_valence_band_eV": 0.16}, "structure": {"cell": {"a": 8.166, "b": 4.672, "c": 8.219, "beta": 109.06}, "sites": [["Cs", "2m", 0.2459, 0, 0.722], ["Cs", "2n", 0.2679, 0.5, 0.283], ["Au", "1a", 0, 0, 0], ["H", "1f", 0, 0.5, 0.5], ["H", "1g", 0.5, 0, 0.5], ["Cl", "1e", 0.5, 0.5, 0]], "relaxed_in": "r²SCAN+rVV10", "starting_structure": "a calculated one from the Alexandria database"}, "ground_state": {"method": "r²SCAN+rVV10", "program": "dft", "energy_above_hull_meV_per_atom": 51, "magnetic_order": "none"}, "run_times": {"this_property": ["r²SCAN+rVV10 single point with band energies (8 atoms, 32 k-points, bands at 52 k-points): 7 s on 4 vCPUs (AMD EPYC).", "r²SCAN+rVV10 single point with band energies, 5 runs (8 atoms, 32 k-points): from 6 s (bands at 260 k-points) to 12 s (bands at 256 k-points) on 16 vCPUs, summing to 41 s.", "BoltzTraP2, band interpolation and Boltzmann transport (8 atoms, 3 bands, 802 irreducible k-points): 22 s on 4 vCPUs (AMD EPYC).", "Together these used 13 vCPU-minutes."]}}